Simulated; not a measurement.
{"material": "amorphous As₃₆Ga₂₈Se₃₆", "nominal_atomic_percent": {"As": 36.0, "Ga": 28.0, "Se": 36.0}, "how_its_cells_were_made": "A learned potential (a NEP) cooled 6 melts of about 100 atoms (starting temperature 1200 K) at 0.7 K/ps, under 0.3 GPa, and another, PET-MAD, annealed them. VASP, in r²SCAN+rVV10 without spin, then relaxed each glass's atoms and volume at 0 K. The melts were cooled under a load, which was chosen to bring six trial glasses near their measured densities. So fast a quench leaves more disorder than a real glass has, and the composition may really crystallise or unmix.", "cell": "Number 5 of 6. One cell's values scatter about the glass's.", "atoms_in_the_cell": {"As": 36, "Ga": 28, "Se": 36}, "structure": {"method": "A learned potential's quench, last relaxed in r²SCAN+rVV10 by our DFT code.", "cubic_cell_side_angstrom": 13.647, "positions_angstrom": {"As": [[3.54, 2.16, 1.0], [11.54, 11.45, 4.25], [0.42, 1.82, 13.12], [2.17, 7.3, 2.79], [11.64, 9.43, 6.5], [6.23, 10.1, 5.0], [2.9, 5.13, 12.55], [6.95, 5.74, 5.42], [2.63, 2.73, 12.42], [0.44, 8.12, 4.48], [2.75, 5.37, 10.13], [11.25, 11.87, 6.76], [9.18, 11.48, 3.51], [10.35, 7.46, 3.6], [9.05, 1.17, 4.08], [5.88, 3.88, 6.64], [6.64, 8.68, 2.98], [1.24, 1.83, 1.87], [13.3, 10.1, 1.36], [3.38, 4.43, 1.8], [1.96, 13.19, 2.31], [8.29, 11.15, 5.79], [11.48, 8.02, 8.57], [5.66, 5.37, 1.63], [10.79, 1.31, 2.29], [13.42, 12.6, 1.52], [4.73, 8.78, 6.49], [3.66, 3.83, 4.18], [5.68, 2.38, 4.62], [4.96, 5.22, 9.15], [4.95, 5.94, 3.96], [9.24, 8.91, 6.17], [9.01, 9.22, 2.41], [12.49, 13.63, 3.6], [7.29, 2.35, 2.74], [9.09, 8.8, 8.64]], "Ga": [[4.72, 1.59, 11.42], [8.35, 2.41, 11.78], [12.33, 10.48, 12.79], [0.59, 5.99, 12.66], [9.34, 9.84, 13.56], [11.95, 2.97, 12.22], [12.54, 7.96, 2.46], [4.74, 11.99, 4.31], [0.13, 3.58, 9.01], [5.0, 13.16, 8.14], [7.34, 2.52, 8.17], [10.14, 12.96, 11.65], [11.21, 3.53, 3.37], [13.36, 6.18, 5.84], [1.77, 8.95, 0.94], [8.21, 4.39, 3.85], [0.05, 0.17, 11.24], [0.54, 0.56, 7.51], [2.62, 7.84, 10.22], [5.76, 10.28, 1.33], [3.14, 8.78, 4.43], [5.61, 7.51, 8.59], [3.58, 12.73, 0.57], [8.36, 12.83, 9.18], [2.99, 10.34, 7.27], [6.72, 5.04, 10.83], [6.17, 8.02, 12.36], [0.43, 3.05, 5.89]], "Se": [[6.12, 3.21, 12.57], [12.71, 4.87, 10.84], [8.84, 0.82, 7.57], [13.37, 4.36, 4.03], [9.8, 3.18, 5.37], [1.97, 1.3, 5.74], [7.87, 0.09, 11.54], [2.88, 12.26, 8.59], [7.94, 6.54, 12.2], [13.54, 11.95, 7.4], [12.34, 2.29, 7.43], [4.83, 8.91, 10.45], [4.74, 7.32, 0.54], [13.1, 5.94, 1.09], [11.24, 6.16, 7.01], [9.82, 5.43, 2.25], [6.52, 11.44, 8.65], [5.63, 12.6, 2.13], [1.43, 1.52, 9.63], [0.33, 11.51, 11.36], [1.33, 4.9, 7.26], [1.08, 8.29, 12.14], [5.68, 0.1, 5.69], [10.88, 8.62, 12.29], [7.87, 6.78, 8.4], [5.08, 1.76, 9.03], [10.25, 11.5, 9.82], [8.59, 3.79, 9.8], [3.62, 10.29, 0.15], [10.52, 12.01, 0.17], [2.52, 11.13, 4.81], [1.63, 8.54, 8.11], [9.89, 3.31, 13.36], [7.06, 10.3, 12.89], [4.23, 13.02, 11.96], [11.51, 1.09, 10.7]]}}, "density": {"method": "The volume that VASP's r²SCAN+rVV10 gave after the learned potential's quench.", "known_error": "It was about 4% under the measured density in 32 chalcogenide glasses and films.", "g_per_cm3": 4.89}, "thermal_conductivity": {"method": "Calculated by the harmonic theory of Allen and Feldman, in r²SCAN+rVV10 without spin, by our plane-wave PAW DFT code. That relaxed the cell's atoms again at its volume, to 0.003 eV/Å, and found its force constants by perturbation theory, at 420 eV and Γ. They were interpolated to 4×4×4 wavevectors, with the long-ranged forces of the Born charges. A mode's diffusivity sums its couplings to the others by the heat flux, and we gave that sum's delta function a Gaussian's standard deviation of 0.49 meV, which is four spacings of the lower half of the modes. The modes have Bose–Einstein statistics, and the structure is frozen at every temperature. Anharmonicity, the long free paths of sound waves, any electrons' heat and a film's interfaces are left out.", "known_error": "It usually reads low, and it failed its check on changes. For about 35 chalcogenide glasses and films at room temperature, it gave a median of about 0.75 of the measured value, and 0.6 to 1.15 for eight in ten. Most bulk selenides read about 0.7, as did Ge₂Sb₂Te₅, the best-measured film, while one laboratory's films and two Te-rich glasses mostly read high. It followed the changes among bulk Ge–Ga–Se glasses, but among like tellurides it did worse than assuming none. Other temperatures are unchecked, and many such glasses soften or crystallise below 600 K.", "at_300_k_w_per_m_k": 0.218, "along_x_y_and_z_at_300_k_w_per_m_k": [0.212, 0.23, 0.212], "by_temperature_w_per_m_k": {"100 K": 0.188, "150 K": 0.205, "200 K": 0.212, "250 K": 0.216, "300 K": 0.218, "400 K": 0.22, "500 K": 0.221, "600 K": 0.222}}, "dielectric_response": {"method": "Perturbation theory in r²SCAN+rVV10 by our DFT code, on one shifted k-point, with the ions' part from the harmonic modes at Γ. One soft mode can dominate that part in a cell.", "known_error": "These weren't checked against measurements, and defect levels in a quenched cell's gap can inflate them. In 99 chalcogenide cells the electronic constant was a median 6% above that of a method in VASP, and the static one 9%. In this cell, the program warned that the k-points may be too few for this response.", "electronic_dielectric_constant": 10.9, "static_dielectric_constant": 16.0, "mean_born_charges_e": {"As": -0.04, "Ga": 2.57, "Se": -1.96}}, "run_times": ["r²SCAN+rVV10 relaxation, perturbation theory with a field and Allen–Feldman sums in our DFT code (100 atoms): 2,924 s on 16 vCPUs (AMD EPYC)."]}